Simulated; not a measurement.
{"formula": "Sc2Ni3Pt3", "space_group": "Pmmm", "property": "electric field gradients and quadrupole couplings", "method": {"name": "r²SCAN", "program": "our DFT code", "known_error": "These runs use our DFT code's usual PAW data, as the ground state did."}, "notes": ["The gradients are for atoms at rest. Vzz is the tensor's principal value of largest size. A coupling is the size of eQVzz/h, for the isotope's tabulated quadrupole moment Q (Stone, IAEA, INDC(NDS)-0833, 2021). A site's number counts its element's sites in the structure's order.", "Spin–orbit coupling is left out, which can move the gradients at and beside Pt. In our tests it moved some heavy elements' by next to nothing, and Bi's in Bi₂Se₃ by over half.", "The gradients are those of the magnetic state, whose order, uneven filling of the orbitals or slight distortion can give a site a gradient or an asymmetry that the structure's symmetry forbids. Where it makes a site's atoms differ, the largest is given. An NQR line leaves out the hyperfine field of that order, which would split it.", "The remaining notes are on the crystal's structure and ground state.", "r²SCAN can give a metal moments that are too large, or that the real one lacks, and can choose the wrong order."], "caution": "Some of these results are doubtful; see the notes after them.", "structure": {"cell": {"a": 3.802, "b": 3.875, "c": 7.709}, "sites": [["Sc", "2q", 0, 0, 0.2445], ["Ni", "1b", 0.5, 0, 0], ["Ni", "1e", 0, 0.5, 0], ["Ni", "1g", 0, 0.5, 0.5], ["Pt", "1d", 0.5, 0, 0.5], ["Pt", "2t", 0.5, 0.5, 0.2389]], "relaxed_in": "r²SCAN", "starting_structure": "a guess, made by putting other elements into another crystal's structure, and relaxing or resizing it with learned potentials"}, "values": {"sites": {"Sc": {"Vzz_1e21_V_per_m2": 0.95, "asymmetry": 0.88, "isotope": "45Sc", "quadrupole_coupling_size_MHz": 5.07, "highest_NQR_line_MHz": 0.996}, "Ni1": {"Vzz_1e21_V_per_m2": 0.26, "asymmetry": 0.93, "isotope": "61Ni", "quadrupole_coupling_size_MHz": 1.02, "highest_NQR_line_MHz": 0.578}, "Ni2": {"Vzz_1e21_V_per_m2": 0.71, "asymmetry": 0.12, "isotope": "61Ni", "quadrupole_coupling_size_MHz": 2.79, "highest_NQR_line_MHz": 1.4}, "Ni3": {"Vzz_1e21_V_per_m2": -1.04, "asymmetry": 0.87, "isotope": "61Ni", "quadrupole_coupling_size_MHz": 4.06, "highest_NQR_line_MHz": 2.27}, "Pt1": {"Vzz_1e21_V_per_m2": 11.2, "asymmetry": 0.97, "Vzz_axis": "along a"}, "Pt2": {"Vzz_1e21_V_per_m2": -13.4, "asymmetry": 0.54, "Vzz_axis": "along c"}}}, "ground_state": {"method": "r²SCAN", "program": "our DFT code", "energy_above_hull_meV_per_atom": 2, "magnetic_order": "ferromagnetic"}, "notes_on_the_results": {"notes": ["By Löwdin's projections in our DFT code, Pt1's d orbitals hold 9.03 electrons, and dxy + dx²−y² − (dxz + dyz)/2 − dz² is −0.03, with z along the axis of Vzz; Pt2's d orbitals hold 9.02 electrons, and dxy + dx²−y² − (dxz + dyz)/2 − dz² is +0.02, with z along the axis of Vzz. These counts move charge from anions to cations, so they compare only between sites with like neighbours, and to about 0.03 electron. A positive imbalance makes Vzz more positive, but uneven p orbitals, which aren't counted, often outweigh it.", "The gradient at Pt1 and Pt2 is what is left of large parts that cancel.", "The gradient at Ni1, Ni2 and Ni3 is less sure than the known error says. In our repeats of gradients over 0.3 × 10²¹ V/m² that passed our other checks, our DFT code's and VASP's sizes differed by over a quarter at 17 of 48 sites of Ni, against 4% of the sites of most other elements.", "At Sc, Ni1, Ni2 and Ni3, a coarser mesh of k-points may change the gradient by up to a quarter, or by 0.04 × 10²¹ V/m² where it is small.", "We haven't compared a gradient at Pt1 and Pt2 with measurement, so the known error doesn't cover it.", "Where the asymmetry is near 1, Vzz's sign and axis say little.", "The remaining notes are on the crystal's structure and ground state.", "Learned potentials relaxed some other structures of this formula and put them higher, and DFT didn't calculate them, so one may still be lower."]}, "run_times": {"this_property": ["Our DFT code, r²SCAN single point with electric field gradients (8 atoms, 3,564 k-points, spin-polarised): 68 s on 16 vCPUs (Intel Xeon).", "Our DFT code, r²SCAN single point with electric field gradients on a coarser k-mesh as a check (8 atoms, 1,584 k-points, spin-polarised): 95 s on 16 vCPUs (Intel Xeon).", "Our DFT code, r²SCAN single point (8 atoms, 800 k-points, spin-polarised): 48 s on 16 vCPUs (AMD EPYC).", "Together these used 56 vCPU-minutes."]}}